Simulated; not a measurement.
{"property": "formation energy and charge levels of a defect in a 2D semiconductor or insulator", "host": "monolayer WS₂ (2H)", "formula": "WS2", "defect": "an adatom of O", "symbol": "O_ad", "series": ["Adatoms on monolayer WS₂, with what is put in changing", "Monolayers with O as an adatom, with the host changing", "O_ad in monolayer WS₂, with the biaxial strain changing"], "method": "Plane-wave PAW DFT in our DFT code, on a free-standing monolayer that repeats only in its plane, with no symmetry and no vibrations. r²SCAN+rVV10 made 83 rough relaxations in a cell of 48 sites at one k-point, from different sites, remade bonds, random moves and net spins, and from the lowest neutral shapes among 120 relaxations in the learned potential PET-MAD and in another. r²SCAN+rVV10 relaxed the lowest few at each charge in the main cell of 108 sites at Γ, and HSE06, which has no dispersion here, relaxed the lowest few of those, and each charge's shape at the next. r²SCAN+rVV10 also tried HSE06's lowest. rev-vdW-DF2 relaxed only r²SCAN+rVV10's lowest, or failing that HSE06's. Each of these three functionals has its own lattice, which is held. Forces were brought under 0.025 eV/Å. The charges from −2 to +2 were tried. The screened hybrid is a single point on HSE06's structure. It is r²SCAN with a share of exact exchange that follows the sheet's calculated screening, from 7% at short range to 100% at long range. Spin–orbit coupling is only in the values that name it, which are single points with any moment along the normal. Each listed charge's lowest state in the main cell was tested by our DFT code's search for lower electronic states. A charged cell is corrected to a lone defect by our own form of the dielectric-slab correction (after Komsa and others, Phys. Rev. X 4, 031044), with r²SCAN+rVV10's static polarisabilities and the far atoms' potentials. The large cell has 243 sites.", "lab_check_and_known_error": "This kind missed its lab check for levels, sites and ionisation energies, and passed it for the type of doping. The levels were measured by tunnelling in Mo and W dichalcogenides on substrates, while these sheets are free, and are themselves uncertain by 0.1 to 0.35 eV. With spin–orbit shifts added, HSE06's one-electron levels missed 21 measured depths by 0.30 eV on average (14% of the gap, against a mark of 10%), mostly by being shallower, and ordered 87% of clearly different pairs rightly. Its charge transition levels missed 12 by 0.29 eV (15%), the screened hybrid's by 0.27 (14%), and both ordered only 55% rightly. HSE06 had the measured type of doping in 24 of 26 cases, and the site, shape or spin in 10 of 14, some of them measured on thicker crystals, and two hosts' ionisation energies missed by 3% on average. Before doubtful measurements were set aside those were 25 of 29, 10 of 15 and, for three hosts, 6%. No formation energy was checked against a measurement. In r²SCAN+rVV10, and mostly in Mo and W dichalcogenides, a cell about twice as large moved formation energies and levels by 0.02 eV on average (under 1% of the mean energy or gap), though a shallow carrier's can move by 0.2. In that functional VASP repeated 49 formation energies to 0.02 eV on average (0.7% of their mean size), and 99 levels to under 0.01 eV (0.3% of the gap). In 59 cases from across this kind, a search with three times the starts found an HSE06 state that was over 0.1 eV lower (4% of a typical gap) at 10 of 195 charges, by up to 0.85 eV, though at none in a Mo or W dichalcogenide.", "definitions": "A defect counts as named while its guests stay near their sites and no other atom leaves its own by most of a bond. Other defects of the same atoms, such as swaps, weren't searched in full. Charge transition levels are thermodynamic, between the lowest shapes and spins found at each charge, and include the weakly screened energy of charging a sheet in vacuum. Of the band gaps, only the screened hybrid's and G₀W₀'s have that energy too, so a level just beyond another method's edge (a negative depth) can be inside a free sheet's gap. The screened hybrid's depths can be a few tenths of an eV too large, as its gap is mostly wider than G₀W₀'s and lacks spin–orbit coupling. A substrate or a dielectric would narrow the gap, and make donors and acceptors shallower. A carrier spreads over the cell if its mean weight on the outer half of the atoms is over 60% of that on all. A charge that is only such a carrier isn't counted, and a method that doesn't hold a charge has no value for its levels. A defect that is positive at mid-gap acts as a donor, and one that is negative as an acceptor, while a neutral one may still be a deep trap. There two charges are given where a level lies within 0.1 eV, and a neutral defect's spread carrier counts as given up. The screening length is 2π times the in-plane polarisability. One-electron levels are Kohn–Sham eigenvalues above that method's valence band, aligned by the far atoms with no charge correction. They're among the ten bands on either side of the last filled one, less those that spread over the cell. Without spin or spin–orbit coupling each holds two electrons. HSE06's solid reservoirs have r²SCAN+rVV10's cells, which are scaled to its own minimum unless they hold layers, chains or molecules. In a limit that is rich in one of the host's elements, the monolayer sets the other's, and no further compound is considered. A method in which the monolayer is unstable against its elements has no such limits. Heights count from the bent sheet, and nearest atoms are in Å from the defect's middle, with z along the normal. Moments are Hirshfeld's. A small v is a vacancy.", "notes": ["In r²SCAN+rVV10 the level to the charge +2 lies well inside the valence band, and isn't listed.", "At the charge +1, HSE06 didn't hold a further hole at the defect.", "At the charge -1, r²SCAN+rVV10 didn't hold a further electron at the defect.", "In r²SCAN+rVV10 the level to the charge -2 lies well inside the conduction band, and isn't listed."], "host_values": {"lattice_constants_Å": {"HSE06": [3.159], "r²SCAN+rVV10": [3.17], "rev-vdW-DF2": [3.173]}, "bonds_in_HSE06_Å": {"W–S": [2.4]}, "band_gap_eV": {"HSE06": 2.36, "screened hybrid": 2.93, "r²SCAN+rVV10": 1.97, "rev-vdW-DF2": 1.86, "r²SCAN+rVV10 with spin–orbit coupling": 1.71, "G₀W₀ from r²SCAN, on HSE06's structure": 2.7}, "valence_band_from_the_vacuum_eV": {"HSE06": -6.11, "screened hybrid": -6.43, "r²SCAN+rVV10": -5.95, "rev-vdW-DF2": -5.93, "r²SCAN+rVV10 with spin–orbit coupling": -5.72}, "static_screening_length_in_r²SCAN+rVV10_Å": 37.7, "formation_energy_eV_per_formula_unit": {"HSE06": -2.74, "r²SCAN+rVV10": -2.55, "rev-vdW-DF2": -2.49}}, "formation_energy_when_neutral_eV": {"from O₂ gas": {"HSE06": -0.19, "r²SCAN+rVV10": -0.42, "rev-vdW-DF2": -0.42, "r²SCAN+rVV10 in the large cell": -0.42}}, "energy_released_as_the_free_neutral_atom_joins_the_sheet_eV": {"HSE06": 2.9, "r²SCAN+rVV10": 3.26, "rev-vdW-DF2": 3.51, "r²SCAN+rVV10 in the large cell": 3.26}, "charge_with_the_Fermi_level_at_mid_gap": {"HSE06": "0", "screened hybrid": "0", "r²SCAN+rVV10": "0", "rev-vdW-DF2": "0"}, "charges_stable_within_the_gap": {"HSE06": [0], "screened hybrid": [0]}, "charge_transition_levels": [], "agreement_of_the_methods": "HSE06, r²SCAN+rVV10 and rev-vdW-DF2 agree on the sign of the formation energy from the elements, and span 0.23 eV, or 55% of the largest. HSE06, screened hybrid, r²SCAN+rVV10 and rev-vdW-DF2 agree on its charge at mid-gap.", "states": [{"charge": 0, "method": "HSE06", "net_spin_μB": 0, "structure": "One O lies 1.37 Å beyond the sheet's outer plane of atoms, in line with a site of S along the normal, with 1 S at 1.47 Å.", "Bader_charges_e": ["O -1.27"], "one_electron_levels_in_the_gap_eV": {"HSE06": [], "r²SCAN+rVV10 with spin–orbit coupling": []}, "nearest_atoms": ["O 0.00 0.00 2.90", "S 0.00 0.00 1.44", "S 1.58 2.73 1.55", "S 3.16 0.00 1.55", "S -1.58 2.73 1.55", "S 1.58 -2.73 1.55", "S -1.58 -2.73 1.55", "S -3.16 0.00 1.55", "W 1.61 0.93 -0.03", "W -1.61 0.93 -0.03", "W 0.00 -1.86 -0.03"]}], "lowest_neutral_shapes_of_the_search": [{"method": "r²SCAN+rVV10, roughly, in the small cell", "above_the_lowest_eV": 0.0, "net_spin_μB": 0, "structure": "One O lies 1.38 Å beyond the sheet's outer plane of atoms, in line with a site of S along the normal, with 1 S at 1.47 Å."}, {"method": "r²SCAN+rVV10, roughly, in the small cell", "above_the_lowest_eV": 1.4, "net_spin_μB": 0, "structure": "One O lies 0.42 Å beyond the sheet's outer plane of atoms, with 1 S at 1.57 Å and 1 W at 2.11 Å. Of the host's atoms, these have drawn apart: S–W from 2.41 to 3.03 Å."}, {"method": "r²SCAN+rVV10, roughly, in the small cell", "above_the_lowest_eV": 1.88, "net_spin_μB": 0, "structure": "One O lies 1.41 Å from the sheet's middle plane, with 1 S at 1.67 Å and 2 W at 2.11 Å. Of the host's atoms, these have drawn apart: S–W from 2.41 to 3.16 Å and S–W from 2.41 to 3.17 Å."}], "run_times": ["r²SCAN+rVV10 single point in our DFT code (48 atoms): 13 s on 4 vCPUs (AMD EPYC).", "r²SCAN+rVV10 rough relaxations of the search, up to eight in turn, in our DFT code, 15 runs (49 atoms): 30 to 752 s each on 4 vCPUs (AMD EPYC, Intel Xeon).", "relaxations with a learned potential, and not DFT (49 atoms): 7 s on one shared H100.", "relaxations with the learned potential PET-MAD, and not DFT (49 atoms): 115 s on 16 vCPUs (AMD EPYC).", "r²SCAN+rVV10 single point in our DFT code, 3 runs (108 to 109 atoms): 25 to 28 s each on 16 vCPUs (AMD EPYC).", "r²SCAN+rVV10 relaxation in our DFT code, 8 runs (109 atoms): 39 to 143 s each on 16 vCPUs (AMD EPYC, Intel Xeon).", "HSE06 single point in our DFT code (108 atoms): 15 s on one H200.", "HSE06 relaxation in our DFT code (109 atoms): 165 s on 16 vCPUs (AMD EPYC).", "HSE06 relaxation in our DFT code (109 atoms): 21 s on one H100.", "HSE06 search for a lower electronic state in our DFT code (109 atoms): 1,177 s on 16 vCPUs (AMD EPYC).", "r²SCAN+rVV10 search for a lower electronic state in our DFT code (109 atoms): 118 s on 16 vCPUs (AMD EPYC).", "screened hybrid single point in our DFT code (108 atoms): 26 s on one H100.", "screened hybrid single point with a search for a lower electronic state in our DFT code (109 atoms): 1,016 s on 16 vCPUs (AMD EPYC).", "rev-vdW-DF2 single point in our DFT code (108 atoms): 22 s on 16 vCPUs (AMD EPYC).", "rev-vdW-DF2 relaxation with a search for a lower electronic state in our DFT code (109 atoms): 64 s on 16 vCPUs (AMD EPYC).", "r²SCAN+rVV10 spin–orbit single point in our DFT code (108 atoms): 12 s on one H200.", "r²SCAN+rVV10 spin–orbit single point with a search for a lower electronic state in our DFT code (109 atoms): 140 s on 32 vCPUs (AMD EPYC).", "r²SCAN+rVV10 single point in our DFT code (243 atoms): 13 s on one H200.", "r²SCAN+rVV10 relaxation in our DFT code (244 atoms): 77 s on 32 vCPUs (AMD EPYC)."]}